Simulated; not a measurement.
{"formula": "Bi2CdZrO6", "space_group": "R3", "property": "refractive index and optical absorption", "method": {"name": "r²SCAN by independent particles, moved to HSE06's gap, without excitons, local fields, phonons or spin–orbit coupling", "program": "dft", "known_error": "In our tests on 54 crystals with direct gaps over 1.2 eV, it missed the refractive index measured below the gap by 3% on average, while Abbe numbers were about a quarter too high, and absorption near the edge was often only half the measured."}, "notes": ["The onsets share the error of HSE06's gap. In our tests on 56 compounds of Tl, Pb or Bi, HSE06 without spin–orbit coupling missed the measured gap by 0.5 eV on average, and was usually too wide.", "Coordinates of k are in the reciprocal axes of the conventional cell.", "The remaining notes are on the crystal's structure and ground state.", "With spin–orbit coupling a gap in r²SCAN is usually too narrow, so it needn't be nearer the real one than the gap without."], "caution": "Some of these results are doubtful; see the notes after them.", "structure": {"cell": {"a": 5.904, "c": 14.756}, "sites": [["Bi", "3a", 0, 0, 0], ["Bi", "3a", 0, 0, 0.5001], ["Cd", "3a", 0, 0, 0.2212], ["Zr", "3a", 0, 0, 0.7129], ["O", "9b", 0.0846, 0.7361, 0.77], ["O", "9b", 0.085, 0.3874, 0.2742]], "relaxed_in": "r²SCAN", "starting_structure": "a calculated one from the Alexandria database"}, "values": {"refractive_index_at_long_wavelengths": 2.27, "electronic_permittivity": 5.15, "refractive_index_at_589_nm": 2.35, "refractive_index_at_589_nm_by_polarisation": {"across c": 2.38, "along c": 2.3}, "birefringence_at_long_wavelengths": 0.071, "birefringence_at_589_nm": 0.087, "abbe_number": 21, "onset_of_direct_absorption_at_1_per_μm_eV": 4.33, "onset_above_band_gap_eV": 0.19, "onset_of_direct_absorption_at_10_per_μm_eV": 4.35, "direct_absorption_at_589_nm_per_μm": 0, "efficiency_of_an_ideal_solar_cell_0.5_μm_thick_by_direct_absorption_percent": 0.0}, "ground_state": {"method": "r²SCAN", "program": "dft", "energy_above_hull_meV_per_atom": 48, "magnetic_order": "none"}, "notes_on_the_results": {"notes": ["Every transition is moved up by 0.73 eV, which makes the least direct gap 4.33 eV, as in HSE06. The band gap in HSE06 is 4.14 eV, and without phonons nothing is absorbed between the two.", "The transition across r²SCAN's least direct gap, at a point near k = (0.04, 0.42, 0.98), is allowed: its Kane energy 2|p|²/m is 1.05 eV, as a mean over polarisations (1.4 across c and 0.31 along c).", "Up to 11 eV, the mean ε₂, smoothed by 0.1 eV, has a peak of 8.2 at 6.4 eV.", "Spin–orbit coupling, which is left out, narrows the least direct gap by 0.54 eV, and may move the onsets by as much.", "The remaining notes are on the crystal's structure and ground state.", "Without spin–orbit coupling, a wide gap in r²SCAN of an oxide of Bi is typically within about 10% of the measured edge of absorption."]}, "run_times": {"this_property": ["HSE06 single point with band energies (10 atoms, 50 k-points, bands at 5 k-points): 30 s on 16 vCPUs (Intel Xeon).", "r²SCAN single point with independent-particle optics (10 atoms, 5×5×5 k-mesh, 86 bands, k·p interpolation between the k-points): 73 s on 4 vCPUs (Intel Xeon).", "r²SCAN single point with independent-particle optics (10 atoms, 5×5×5 k-mesh, 1 k-point for the optics, 24 empty bands): 26 s on 4 vCPUs (Intel Xeon).", "Together these used 15 vCPU-minutes."]}}